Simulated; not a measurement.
{"material": "amorphous Zn₅₃Sn₃₈Ga₉ oxide", "nominal_atomic_percent": {"Ga": 3.71, "O": 58.76, "Sn": 15.67, "Zn": 21.86}, "how_its_cells_were_made": "The learned potential PET-MAD-S 1.6 cooled 6 melts of about 101 atoms (starting temperature 3300 to 4100 K) at 72 to 220 K/ps, with its pressure corrected to DFT's, to 45% of their starting temperature, and then to 300 K in a few ps. VASP, in r²SCAN+rVV10 without spin, then relaxed each glass's atoms and volume at 0 K. Springs kept the hot anions from pairing. So fast a quench leaves more disorder than a real glass has, and the composition may really crystallise or unmix.", "cell": "Number 5 of 6. One cell's values scatter about the glass's.", "atoms_in_the_cell": {"Ga": 4, "O": 60, "Sn": 16, "Zn": 22}, "structure": {"method": "A learned potential's quench, last relaxed in r²SCAN+rVV10 by our DFT code.", "cubic_cell_side_angstrom": 10.805, "positions_angstrom": {"Ga": [[3.91, 0.18, 2.9], [10.8, 3.36, 3.7], [10.67, 2.49, 0.97], [1.29, 0.26, 7.95]], "O": [[7.93, 2.44, 8.14], [3.62, 10.33, 1.16], [9.63, 1.4, 10.67], [6.7, 6.86, 4.73], [7.5, 9.68, 4.74], [0.3, 1.68, 4.41], [2.4, 0.24, 6.45], [3.31, 5.17, 0.97], [3.03, 8.17, 7.52], [10.3, 4.07, 8.53], [0.42, 6.38, 7.02], [1.59, 7.4, 2.15], [5.62, 10.3, 2.83], [5.19, 0.95, 5.1], [6.34, 2.46, 3.26], [9.59, 7.21, 4.44], [9.84, 4.37, 4.85], [3.3, 4.44, 8.85], [10.53, 1.11, 7.37], [6.34, 1.2, 10.53], [6.11, 5.15, 8.42], [5.1, 2.31, 8.41], [8.85, 8.04, 7.16], [0.65, 3.94, 0.14], [7.65, 8.19, 2.26], [7.87, 0.82, 2.05], [0.46, 9.22, 7.96], [4.36, 8.43, 4.83], [8.37, 3.81, 0.03], [6.12, 7.88, 7.39], [1.49, 6.57, 10.01], [8.16, 1.64, 5.26], [8.34, 6.54, 9.56], [9.57, 2.97, 2.35], [9.12, 9.01, 10.67], [3.08, 2.25, 0.25], [5.98, 3.84, 5.82], [1.3, 4.2, 2.73], [10.2, 9.74, 2.39], [2.74, 10.4, 9.08], [4.24, 4.53, 3.4], [4.67, 7.37, 2.41], [5.77, 3.71, 0.87], [10.53, 9.87, 5.09], [1.06, 9.47, 10.8], [6.18, 9.05, 10.65], [5.39, 10.47, 7.66], [10.15, 6.36, 0.96], [1.11, 1.6, 9.38], [1.67, 7.83, 5.18], [8.25, 5.21, 6.48], [3.92, 5.67, 6.37], [3.47, 1.91, 3.18], [2.51, 10.04, 3.77], [8.09, 10.46, 8.11], [7.36, 4.94, 2.76], [0.99, 1.11, 1.65], [3.52, 2.87, 6.18], [3.84, 7.87, 9.96], [6.21, 6.27, 0.41]], "Sn": [[8.26, 5.7, 4.4], [5.26, 5.44, 1.98], [7.5, 6.52, 7.76], [6.91, 0.67, 4.01], [1.93, 8.42, 9.3], [4.7, 2.91, 4.5], [6.65, 0.93, 8.61], [9.8, 2.19, 8.85], [0.7, 0.02, 3.44], [2.17, 0.41, 0.07], [1.26, 5.68, 1.23], [7.63, 7.7, 0.35], [7.59, 3.05, 1.77], [2.9, 9.27, 5.82], [10.59, 8.02, 6.04], [4.64, 4.09, 7.38]], "Zn": [[2.01, 3.34, 9.63], [5.16, 6.93, 5.83], [9.75, 0.77, 5.71], [2.26, 6.37, 6.71], [9.77, 5.17, 10.21], [4.96, 8.86, 8.71], [2.94, 7.68, 3.41], [7.66, 3.16, 6.33], [2.97, 3.35, 2.0], [6.1, 8.38, 3.54], [9.17, 10.64, 0.94], [8.92, 8.84, 3.6], [6.8, 4.67, 10.13], [4.18, 1.09, 6.85], [6.38, 10.61, 1.02], [4.47, 8.53, 0.85], [9.41, 9.2, 8.77], [0.02, 8.25, 1.15], [4.85, 2.46, 10.44], [7.22, 9.42, 6.65], [10.23, 4.78, 6.75], [3.47, 5.96, 9.95]]}}, "density": {"method": "The volume that VASP's r²SCAN+rVV10 gave after the learned potential's quench.", "known_error": "It was 4% from the measured density (root mean square) in 45 oxide glasses and dense films.", "g_per_cm3": 6.02}, "thermal_conductivity": {"method": "Calculated by the harmonic theory of Allen and Feldman, in r²SCAN+rVV10 without spin, by our plane-wave PAW DFT code. That relaxed the cell's atoms again at its volume, to 0.003 eV/Å, and found its force constants by perturbation theory, at 500 eV and Γ. They were interpolated to 4×4×4 wavevectors, with the long-ranged forces of the Born charges. A mode's diffusivity sums its couplings to the others by the heat flux, and we gave that sum's delta function a Gaussian's standard deviation of 0.98 meV, which is four spacings of the lower half of the modes. The modes have Bose–Einstein statistics, and the structure is frozen at every temperature. Anharmonicity, the long free paths of sound waves, any electrons' heat and a film's interfaces are left out.", "known_error": "It usually reads low, and it failed its check on films. For about 55 bulk oxide glasses at room temperature, it gave a median 0.8 of the measured value, and 0.65 to 1.1 for eight in ten. About a quarter of those were measured as diffusivities, which we multiplied by our own heat capacities. For 19 oxide and nitride films the median was 0.8 too, but that range was 0.5 to 1.6, and it predicted the changes between one laboratory's films no better than assuming none. In–Zn and In–Ga–Zn oxides read 0.45 to 0.75, and no oxide of Hf or Zr could be checked. Other temperatures are nearly unchecked, and the cold values can be much lower still, as Si₃N₄'s was at 100 K.", "at_300_k_w_per_m_k": 0.787, "along_x_y_and_z_at_300_k_w_per_m_k": [0.752, 0.822, 0.786], "by_temperature_w_per_m_k": {"100 K": 0.451, "150 K": 0.588, "200 K": 0.68, "250 K": 0.743, "300 K": 0.787, "400 K": 0.84, "500 K": 0.869, "600 K": 0.886}}, "dielectric_response": {"method": "Perturbation theory in r²SCAN+rVV10 by our DFT code, on a shifted 2×2×2 mesh, with the ions' part from the harmonic modes at Γ. One soft mode can dominate that part in a cell.", "known_error": "These weren't themselves checked against measurements. In 356 oxide cells both constants were a median 2% above those of a method in VASP, whose static constant erred by about 25% against measured oxides. That one was 1.6 to 1.8 times too high for five of nine films with much La or Zr, and only 0.4 to 0.6 of the four highest measured constants, those of Nb₂O₅, SrTa₂O₆, LaLuO₃ and a bismuth borate.", "electronic_dielectric_constant": 4.16, "static_dielectric_constant": 14.7, "mean_born_charges_e": {"Ga": 2.96, "O": -2.04, "Sn": 3.94, "Zn": 2.16}}, "notes_on_the_results": {"remarks": ["1 of the 6 melts showed Bragg peaks at first, and ended amorphous only when cooled again, faster."]}, "run_times": ["r²SCAN+rVV10 relaxation, perturbation theory with a field and Allen–Feldman sums in our DFT code (102 atoms): 653 s on 16 vCPUs (AMD EPYC)."]}